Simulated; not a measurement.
{"formula": "ScMgGe2", "space_group": "P4/mmm", "property": "electric field gradients and quadrupole couplings", "method": {"name": "r²SCAN", "program": "dft", "known_error": "In our tests on 74 crystals, 83 quadrupole couplings of various elements lay typically 10% from the measured ones, and within 25% four times in five, though small ones can be far off."}, "notes": ["The gradients are for atoms at rest. Vzz is the tensor's principal value of largest size. A coupling is the size of eQVzz/h, for the isotope's tabulated quadrupole moment Q (Stone, IAEA, INDC(NDS)-0833, 2021)."], "caution": "Some of these results are doubtful; see the notes after them.", "values": {"sites": {"Sc": {"Vzz_1e21_V_per_m2": -0.57, "asymmetry": 0.0, "Vzz_axis": "along c", "isotope": "45Sc", "quadrupole_coupling_size_MHz": 3.04, "highest_NQR_line_MHz": 0.652}, "Mg": {"Vzz_1e21_V_per_m2": 0.55, "asymmetry": 0.0, "isotope": "25Mg", "quadrupole_coupling_size_MHz": 2.65, "highest_NQR_line_MHz": 0.795}, "Ge": {"Vzz_1e21_V_per_m2": -11.8, "asymmetry": 0.68, "isotope": "73Ge", "quadrupole_coupling_size_MHz": 56.0, "highest_NQR_line_MHz": 8.97}}}, "structure": {"cell": {"a": 4.357, "c": 3.879}, "sites": [["Sc", "1a", 0, 0, 0], ["Mg", "1c", 0.5, 0.5, 0], ["Ge", "2e", 0, 0.5, 0.5]], "relaxed_in": "r²SCAN", "starting_structure": "a calculated one from the Alexandria database"}, "ground_state": {"method": "r²SCAN", "program": "dft", "energy_above_hull_meV_per_atom": 150, "magnetic_order": "none"}, "notes_on_the_results": {"notes": ["At Mg and Ge, a coarser mesh of k-points may change the gradient by up to a quarter, or by 0.04 × 10²¹ V/m² where it is small."]}, "run_times": {"this_property": ["r²SCAN single point with electric field gradients (4 atoms, 12,960 k-points): 14 s on 16 vCPUs (AMD EPYC).", "r²SCAN single point with electric field gradients (4 atoms, 5,070 k-points): 21 s on 4 vCPUs (AMD EPYC).", "Together these used 5.1 vCPU-minutes."]}}